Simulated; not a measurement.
{"formula": "AgCuGa2Te2Se2", "space_group": "C2", "property": "point defect", "of": {"defect": "F on Te's site"}, "method": {"name": "r²SCAN+rVV10 supercell at one k-point, searched from several starting structures in PBEsol, corrected for its size, and set against HSE06's band edges", "program": "VASP 6.6.1, with our DFT code for the band edges and the permittivity, and pydefect 0.10.1 for the correction", "known_error": "Twenty donors' levels were 0.15 eV from measured ones on average, but the seven deeper than 0.1 eV were 0.4 off and the worst 1.4; formation energies were 0.5 eV off for Schottky and Frenkel pairs, nearly all in halides, and a like calculation of neutral oxygen vacancies was 0.8 eV off."}, "notes": ["Charges from +1 to −1 were calculated, in a supercell of 48 atoms whose images lie 11.1 Å apart. There, at one mean-value k-point, away from Γ, VASP relaxed eleven defect structures with PBEsol, and then, with r²SCAN+rVV10, the best at each charge that the defect held. A relaxation stops, often at its first step in the second functional, once it is predicted to gain under 4 meV more in the first or 8 meV in the second, and that gain is counted. One that runs out of steps may have up to 50 meV left. The size correction (after Kumagai and Oba) uses a static permittivity of 12.0 to 12.6 by axis.", "F₂ is taken as no richer than at 1000 K and 1 bar, and all else is at 0 K.", "Only the nearest neighbours are listed, so longer bonds may be left out.", "The remaining notes are on the crystal's structure and ground state.", "r²SCAN+rVV10 puts Cu's and Ag's filled d levels too high, so such a compound's gap is typically 0.6 to 1.1 eV too narrow, and can close.", "With spin–orbit coupling a gap in r²SCAN+rVV10 is usually too narrow, so it needn't be nearer the real one than the gap without."], "caution": "Some of these results are doubtful; see the notes after them.", "structure": {"cell": {"a": 8.38, "b": 11.56, "c": 5.911, "beta": 134.21}, "sites": [["Ag", "2a", 0, 0, 0], ["Cu", "2b", 0, 0.7792, 0.5], ["Ga", "2a", 0, 0.5096, 0], ["Ga", "2b", 0, 0.2717, 0.5], ["Te", "4c", 0.2378, 0.6477, 0.9853], ["Se", "4c", 0.2315, 0.3855, 0.466]], "relaxed_in": "r²SCAN+rVV10", "starting_structure": "a calculated one from the Materials Project"}, "values": {"host_band_gap_eV": 1.19, "stable_charges": [1, -1], "transition_levels": [{"charges": "+1/-1", "above_valence_band_eV": 0.48, "below_conduction_band_eV": 0.71}], "formation_energy_with_fermi_level_at_valence_band_top_eV": {"+1": 1.28, "0": 2.15, "-1": 2.24}, "formation_energy_with_fermi_level_in_mid_gap_eV": 1.64, "growth_for_these_energies": {"favours_the_defect": "most", "chemical_potentials_from_elements_at_0_K_eV": {"F": -3.75, "Te": -0.33}, "in_equilibrium_with": ["the phases into which the crystal would decompose, in its place", "elemental Ag", "solid AgGaTe₂ from the Materials Project", "solid CuGaSe₂ from the Materials Project", "solid GaF₃ from the Materials Project", "solid GaSe from the Materials Project", "solid CuGaTe₂ from the Materials Project"]}}, "ground_state": {"method": "r²SCAN+rVV10", "program": "our DFT code", "energy_above_hull_meV_per_atom": 34, "magnetic_order": "none"}, "notes_on_the_results": {"notes": ["Aligned by the mean electrostatic potential, HSE06's valence-band top lies 0.37 eV below r²SCAN+rVV10's, and its conduction-band bottom 0.23 eV above r²SCAN+rVV10's, whose gap is 0.59 eV with the supercell's settings. These values leave out spin–orbit coupling, which narrows the ground state's gap by 0.12 eV. Unless it is said below, a deep level stays put while those edges move, so its depth changes by that edge's shift.", "The level (+1/−1) takes more than one electron at once (negative U), and there the charge 0 lies 0.39 eV higher.", "At a charge of +1, it has 2 Ga at 2.00 to 2.04 Å, where Te had 1 Cu at 2.56 Å, 2 Ga at 2.61 Å and 1 Ag at 2.74 Å (of which 1 Ag is now 3.53 Å away and 1 Cu is now 3.97 Å away), and lies 1.0 Å off the site. At a charge of −1, it has 1 Ga at 1.83 Å and 1 Cu at 2.74 Å, where Te had 1 Cu at 2.56 Å, 2 Ga at 2.61 Å and 1 Ag at 2.74 Å (of which 1 Ag is now 3.04 Å away and 1 Ga is now 2.93 Å away), and lies 1.2 Å off the site, and one Ga atom has moved 0.9 Å towards the defect's site.", "These energies put the crystal 34 meV per atom above its competing phases of other formulas, so it is taken as level with them, which narrows the chemical potentials' range or fixes them.", "At a charge of 0 the defect can capture a hole from the valence-band top, which frees 0.87 eV. Its luminescence isn't settled, since with the atoms held the charge of +1 didn't stay on the defect, so these numbers are only for information. The atoms then move, by 17.9 amu^½ Å in mass-weighted distance, and give 0.36 eV to phonons, so the emission peaks at 0.51 eV. By the forces that set off that motion, the phonons' mean energy is 8 meV, and so the Huang–Rhys factor is 47. That makes the band 0.12 eV wide at half its height in the cold, and 0.32 eV at 300 K. The two states' parabolas cross 0.18 eV up, which is the classical barrier to capture without light. Any error in HSE06's gap passes into these energies. This capture is at the level (+1/0), 0.87 eV above the valence-band top and 0.32 eV below the conduction-band bottom. That isn't among the levels above, since the state at a charge of 0 misses being stable by 0.39 eV where it comes nearest. In that state, with one unpaired electron and 44% of the atoms' spin on one Ga, one Ag and two Se, it has 1 Ga at 1.84 Å and 1 Ag at 2.59 Å, where Te had 1 Cu at 2.56 Å, 2 Ga at 2.61 Å and 1 Ag at 2.74 Å (of which 1 Cu is now 3.17 Å away and 1 Ga is now 2.85 Å away), and lies 1.0 Å off the site, and one Ag atom has moved 0.9 Å towards the defect's site."]}, "run_times": {"this_property": ["Our DFT code, r²SCAN single point, 2 runs (8 atoms): 11 s (48 k-points) and 45 s (200 k-points) on 4 vCPUs (Intel Xeon).", "Our DFT code, r²SCAN single point with band energies, 3 runs (8 atoms): from 13 s (112 k-points, bands at 4 k-points) to 39 s (120 k-points, bands at 180 k-points) on 4 vCPUs, summing to 75 s.", "Our DFT code, HSE06 single point with band energies (8 atoms, 75 k-points, bands at 2 k-points): 1.9 min on 16 vCPUs (Intel Xeon 6975P-C).", "Our DFT code, r²SCAN DFPT Γ-point phonons, permittivity and Born charges with their ground state (8 atoms, 200 k-points, further k-points of its own for the field's response): 2.9 min on 16 vCPUs (AMD EPYC).", "pydefect, finite-size charge corrections, 12 runs: 1 to 2 s each on 4 vCPUs (AMD EPYC), summing to 16 s.", "Its runs, timed or not, include those on the perfect crystal, and any on an element, but not those behind its hull of competing phases."]}}